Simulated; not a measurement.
{"formula": "CaSi(BO3)2", "space_group": "R-3", "property": "point defect", "of": {"defect": "Si vacancy"}, "method": {"name": "r²SCAN supercell at one k-point, searched from several starting structures in PBEsol, corrected for its size, and set against HSE06's band edges", "program": "VASP 6.6.1, with our DFT code for the band edges and the permittivity, and pydefect 0.10.1 for the correction"}, "notes": ["Charges from +4 to −4 were calculated, in a supercell of 110 atoms whose images lie 10.6 Å apart. There, at one mean-value k-point, away from Γ, VASP relaxed 67 defect structures with PBEsol, and then, with r²SCAN, the best at each charge that the defect held. A relaxation stops, often at its first step in the second functional, once it is predicted to gain under 4 meV more in the first or 8 meV in the second, and that gain is counted. One that runs out of steps may have up to 50 meV left. The size correction (after Kumagai and Oba) uses a static permittivity of 7.3 to 9.0 by axis.", "Only the nearest neighbours are listed, so longer bonds may be left out.", "The remaining notes are on the crystal's structure and ground state.", "The gap in r²SCAN is typically 20 to 30% too narrow, by our tests."], "caution": "Some of these results are doubtful; see the notes after them.", "structure": {"cell": {"a": 4.616, "c": 15.314}, "sites": [["Ca", "3a", 0, 0, 0], ["Si", "3b", 0, 0, 0.5], ["B", "6c", 0, 0, 0.2307], ["O", "18f", 0.0102, 0.4048, 0.9016]], "relaxed_in": "r²SCAN", "starting_structure": "a calculated one from the Open Quantum Materials Database"}, "values": {"stable_charges": null, "transition_levels": null, "formation_energy_with_fermi_level_at_valence_band_top_eV": null, "formation_energy_with_fermi_level_in_mid_gap_eV": null}, "ground_state": {"method": "r²SCAN", "program": "our DFT code", "energy_above_hull_meV_per_atom": 68, "magnetic_order": "none"}, "notes_on_the_results": {"notes": ["The band edges are HSE06's, by our DFT code, 7.9 eV apart. Aligned by the mean electrostatic potential, HSE06's valence-band top lies 0.89 eV below r²SCAN's, and its conduction-band bottom 0.22 eV above r²SCAN's, whose gap is 6.74 eV with the supercell's settings. Unless it is said below, a deep level stays put while those edges move, so its depth changes by that edge's shift.", "The defect's levels aren't settled, since at a charge of +3, 0, −1 and −2 a run didn't finish or didn't settle.", "The study goes on without counting those runs of the defect, so none of the numbers below is settled. That leaves no calculated state at a charge of +3, though one there may be stable. It may lie far lower, so any formation energy below may be far too high, and any charge beyond those that were calculated is a guess. As the Fermi level rises through the gap, the defect's charge goes from +4 to +2, then +1, then 0, then −1, then −3, then −4. (+4/+2) isn't settled: at a charge of +3, a state that holds its electron may be missing. Whatever that state's energy, the charges +4 and +2 cross 0.23 eV above the valence-band top and 7.62 eV below the conduction-band bottom. The charge of +2 may not be stable at all, since the state at a charge of +3 may lie lower. (+2/+1) lies 0.42 eV above the valence-band top and 7.43 eV below the conduction-band bottom. (+1/0) lies 1.88 eV above the valence-band top and 5.97 eV below the conduction-band bottom. (0/−1) lies 2.54 eV above the valence-band top and 5.32 eV below the conduction-band bottom. (−1/−3) isn't settled: it comes out 2.74 eV above the valence-band top and 5.11 eV below the conduction-band bottom, but would move towards the trapped hole's level by as much as that one is too deep, divided by its change of charge. The crossing (−1/−4) doesn't depend on that, and lies 3.20 eV above the valence-band top. (−3/−4) lies 4.13 eV above the valence-band top and 3.72 eV below the conduction-band bottom: its hole traps itself on a single O (one with 1 B and 2 Ca neighbours). That comes from the closed shell's own orbital, counted from the band edge, which avoids the self-interaction that spreads such a carrier. This level moves with that edge, so HSE06's shift is no part of its depth.", "At a charge of −4, its 6 nearest O (at first 1.79 Å away) move about 0.5 Å outwards. At a charge of −1, with one unpaired electron and 67% of the atoms' spin on one O, one O atom nearby moves 1.3 Å, and then has 1 O at 1.40 Å, while 2 other O atoms move 0.7 to 0.8 Å. At a charge of 0, one O atom nearby moves 1.5 Å, into the empty site, and then has 2 O at 1.45 to 1.48 Å, while one other O atom moves 0.8 Å. At a charge of +1, with one unpaired electron and 57% of the atoms' spin on one O, one O atom nearby moves 1.5 Å, into the empty site, and then has 2 O at 1.44 to 1.48 Å, while one other O atom moves 0.8 Å. At a charge of +2, one O atom nearby moves 1.6 Å, into the empty site, and then has 2 O at 1.41 to 1.46 Å. At a charge of −3 the defect has the trapped hole. 78% of its orbital is on one O, with 12% on another O nearby. The first O's bond to B, of 1.30 Å, lengthens by 0.05 Å, and its 2 bonds to Ca, of 2.16 to 2.54 Å, lengthen by between 0.15 and 0.79 Å. The O moves 0.66 Å relative to those neighbours.", "Formation energy, not settled: 4.32 eV with the Fermi level in mid-gap (5.33 eV at the valence-band top and −11.18 eV at the conduction-band bottom), under the conditions of growth that favour the defect most, with a chemical potential, counted from the element at 0 K, of −6.95 eV for Si, in equilibrium with O₂ gas at 1000 K and 1 bar, solid CaB₂O₄ from the Materials Project and solid CaSi₂B₂O₈ from the Materials Project. Under the conditions that favour it least, it costs 6.45 eV more. Where the energy is below zero, the defect would form until it had moved the Fermi level. These energies put the crystal 68 meV per atom above its competing phases of other formulas, so it is taken as level with them, which narrows the chemical potentials' range or fixes them.", "At a charge of −3 the defect can capture an electron from the conduction-band bottom, which frees 3.72 eV. Its luminescence isn't settled, since its levels aren't, so these numbers are only for information. The atoms then move, by 3.9 amu^½ Å in mass-weighted distance, and give 1.62 eV to phonons, so the emission peaks at 2.10 eV. Of that relaxation, 0.50 eV is the correction for the cell's size, mostly for the ions' polarisation beyond it. The motion and its forces are only those within the cell. By the forces that set off that motion, the phonons' mean energy is 97 meV, and so the Huang–Rhys factor is 17. That makes the band 0.93 eV wide at half its height in the cold, and 0.96 eV at 300 K. The two states' parabolas cross 0.68 eV up, which is the classical barrier to capture without light. Any error in HSE06's gap passes into these energies.", "At a charge of +3, +2, 0, −1 and −2 at least one starting structure didn't settle, or rearranged the whole cell, and is left out. At a charge of −2 or above, the vacancy's holes can bond the anions around it in many ways. So further starting structures brought those anions together, or moved one towards the empty site. The most promising new structures, if any, were also relaxed in r²SCAN, and count where it finds them clearly lower. A still lower one isn't ruled out."], "on_the_method": {"known_error": "This sort of defect wasn't checked systematically, but donors' levels deeper than 0.1 eV were 0.4 eV from measured ones on average, and anion vacancies' 0.6 eV; formation energies were 0.5 eV off for Schottky and Frenkel pairs, nearly all in halides, and a like calculation of neutral oxygen vacancies was 0.8 eV off."}}, "run_times": {"this_property": ["Our DFT code, r²SCAN single point (10 atoms, 100 k-points): 5 s on 4 vCPUs (AMD EPYC).", "Our DFT code, HSE06 single point with band energies (10 atoms, 4×4×4 k-mesh, bands at 2 k-points): 29 s on 16 vCPUs (AMD EPYC).", "Our DFT code, r²SCAN single point with band energies (10 atoms, 200 k-points, bands at 4 k-points): 9 s on 4 vCPUs (AMD EPYC).", "Our DFT code, r²SCAN DFPT Γ-point phonons, permittivity and Born charges with their ground state (10 atoms, 100 k-points, further k-points of its own for the field's response): 13 s on 16 vCPUs (AMD EPYC).", "pydefect, finite-size charge corrections, 68 runs: 2 to 4 s each on 4 vCPUs, summing to 2.8 min.", "Its runs, timed or not, include those on the perfect crystal, and any on an element, but not those behind its hull of competing phases."]}}